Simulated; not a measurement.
{"subject": "Diffusion of one Mo adatom on Mo(110) under 1.5% of biaxial compression", "series": ["Adatoms on Mo(110) under 1.5% of biaxial compression, in which the adatom changes", "Mo adatoms on Mo(110), under strain, in which the biaxial strain changes"], "substrate": "The cell has Mo₆₄ and one adatom, in 10.73 × 10.73 Å at 109°, and is 22.2 Å high. It was cut from the bcc crystal (a = 3.143 Å in r²SCAN+rVV10), with close-packed rows along x, and its lowest 32 atoms are held. The clean slab was relaxed in each semilocal method, also from one random shake, which found nothing lower by over 0.02 eV. No other reconstruction was tried, whatever the real face does.", "method": {"r²SCAN+rVV10": "Plane-wave PAW in the DFT code, with a cutoff of 450 eV (the middle of a smooth one), 3 × 3 k-points centred on Γ, Gaussian smearing of 0.15 eV extrapolated to zero, and a dipole correction. Sites and saddles were run without spin, unless a test of each found a lower magnetic state. Each site and saddle is converged to 0.03 eV/Å on DFT's own forces, and each saddle's DFT curvature along its path is negative or nearly zero, unless a doubt says otherwise. Forces had an SCF tolerance of 1e-6 eV an atom, which is looser than the default. Each energy had the default, and the program's search for lower electronic states.", "PBEsol": "Converged in the same way at its own lattice constant (-0.4%), with a cutoff of 420 eV. Its points began at r²SCAN+rVV10's, and it had no search of its own for other sites or paths.", "RPBE": "Converged in the same way at its own lattice constant (+1.0%), with a cutoff of 420 eV. Its points began at r²SCAN+rVV10's, and it had no search of its own for other sites or paths.", "search": "The learned potential PET-MAD-S v1.6.0 and then PET-OMat-S v1.0.0, corrected to this case's 11 r²SCAN+rVV10 points, proposed the structures. From 6 unlike places it found 1 site and traced 2 paths between sites, and 2 exchanges with one surface atom, of which DFT followed the lowest if it came within about 0.6 eV of the hops. Every energy here is DFT's, but which sites a saddle joins, and the stability of each point in other directions, rest on that corrected potential.", "left_out": "The energies have no zero-point or thermal part, and no spin–orbit coupling. The cell is neutral, and the surface has no defects but those named."}, "known_errors": ["No measurement on a strained, capped, alloyed or partly covered metal was compared. Against 87 measured barriers on flat faces, mostly of metals, r²SCAN+rVV10's median error is 26% (0.08 eV), more often too high than too low, which misses our mark of 20%. Between cases that share an adatom or a substrate and differ by over 0.1 eV, it has the right order in 169 of 186 pairs, with a mean error of 47% of the mean difference. The measurements have errors too, and those of different laboratories sometimes differ severalfold. On the 67 that all three have, the median errors are 25% in r²SCAN+rVV10, 26% in PBEsol and 19% in RPBE.", "Against 26 measured adsorption energies of metal atoms, nearly all on metals, r²SCAN+rVV10's median error is 26% (0.53 eV; always guessing the measured median gives 15%), and it binds too strongly in 21. That misses our mark of 10%.", "A harder search from other starts, begun on another potential, was made for 24 random cases of this sort. It changed none of 31 barriers by over 0.03 eV, and 2 more had a value in only one of the searches. Rearranged structures are only met by chance, and it met one over 0.1 eV below the usual search's lowest in 1 of those cases. In one its lowest site was 1.6 eV (20%) higher.", "In 15 random cases on flat metals, two more layers with a finer k-mesh and more vacuum changed barriers by a mean of 0.01 eV (2% of their mean size) and at most 0.03 eV, and adsorption energies by a mean of 0.04 eV (1% or less of their mean size) and at most 0.14 eV. In 1 case the larger cell gave no barrier. In one more the two cells' lowest sites were unlike structures, 2.8 eV apart.", "In 11 random cases on flat metals, a wider cell changed barriers by a mean of 0.01 eV (3% of their mean size) and at most 0.07 eV, and adsorption energies by a mean of 0.04 eV (1% of their mean size) and at most 0.11 eV. In one more the two cells' lowest sites were unlike structures, 1.1 eV apart."], "meanings": "An adsorption energy is from the clean slab and the free atom, and is negative where the atom binds. A barrier for hopping is the highest saddle on the lowest route that was found from the adatom's lowest site to a copy of it, less that site's energy. A structure counts as rearranged, and not as a site, if an atom of the slab has left its place, or if the adatom lies over 2 Å below where it would touch the slab from above (by covalent radii).", "energies_eV": {"barrier for hopping, in the easiest direction": {"r²SCAN+rVV10": 0.585, "PBEsol": 0.592, "RPBE": 0.558}, "adsorption energy": {"r²SCAN+rVV10": -4.782, "PBEsol": -5.85, "RPBE": -4.64}}, "agreement_between_methods": ["The barrier for hopping spans 0.034 eV among these 3 methods, or 6% of their mean size.", "The adsorption energy spans 1.210 eV among these 3 methods, or 24% of their mean size.", "They agree on the sign of each energy that more than one of them gives."], "rates_per_second": {"about": "At 25, 100, 250 and 400 °C, for crossing one copy of that saddle from the site that its barrier counts from, by transition-state theory with no tunnelling or recrossing. Every method takes r²SCAN+rVV10's prefactors, which treat the adatom alone, on a held slab, as a quantum harmonic oscillator. The prefactors haven't been checked against measurements, and an error of 0.1 eV in a barrier changes a rate 49-fold at 25 °C and 5.6-fold at 400 °C.", "hopping, in the easiest direction": {"prefactor": "2.0e12, 2.0e12, 2.0e12, 2.0e12 (from vibrations of 1.8, 4.0 and 7.2 THz at the site, and 3.7 and 7.2 THz across the saddle)", "r²SCAN+rVV10": "2.6e2, 2.5e4, 4.7e6, 8.4e7", "PBEsol": "2.0e2, 2.0e4, 4.0e6, 7.4e7", "RPBE": "7.5e2, 5.9e4, 8.5e6, 1.3e8", "fastest_over_slowest": "3.8, 2.9, 2.1, 1.8"}}, "routes_in_r²SCAN+rVV10": {"barrier for hopping, in the easiest direction": "Routes of this height span the whole plane. On the corrected potential one of them has 1 move, of 2.7 Å, and advances by (2.7, 0.0) Å."}, "sites_and_saddles_in_r²SCAN+rVV10": {"lowest site": {"place": "a long bridge (the lattice's own site)", "nearest_neighbours_A": "2 Mo at 2.40, 2 Mo at 2.76", "height_over_the_clean_slab's_outermost_atom_A": 1.84, "most_displaced_atom_of_the_slab": "Mo, by 0.12 Å", "adatom's_Bader_charge_e": -0.09, "adatom's_Hirshfeld_moment_muB": 0.0, "change_in_the_work_function_eV": -0.46, "atoms_around_the_adatom_A": "Mo 0.00 0.00 0.00; Mo -0.90 -1.28 -1.82; Mo 0.90 1.28 -1.82; Mo -1.76 1.24 -1.72; Mo 1.76 -1.24 -1.72; Mo 0.00 0.00 -4.02"}, "saddle of the hop": {"energy_over_the_lowest_site_eV": 0.585, "place": "a short bridge", "nearest_neighbours_A": "2 Mo at 2.34", "height_over_the_clean_slab's_outermost_atom_A": 1.85, "most_displaced_atom_of_the_slab": "Mo, by 0.10 Å", "adatom's_Bader_charge_e": -0.05, "adatom's_Hirshfeld_moment_muB": 0.0, "change_in_the_work_function_eV": -0.41, "adatom's_rough_share_of_the_motion_along_the_path": 0.97, "atoms_around_the_adatom_A": "Mo 0.00 0.00 0.00; Mo 0.44 -1.35 -1.85; Mo -0.46 1.35 -1.85; Mo 2.18 1.22 -1.77; Mo -2.20 -1.23 -1.77; Mo 3.12 -1.28 -1.80; Mo -3.14 1.28 -1.80"}}, "clean_surface": {"work_function_eV": {"r²SCAN+rVV10": 4.82, "PBEsol": 4.78, "RPBE": 4.5}, "top_layer's_d_band_centre_from_the_Fermi_level_eV": {"r²SCAN+rVV10": {"Mo": -0.24}}}, "free_atom": {"moment_muB": {"r²SCAN+rVV10": 6.0, "PBEsol": 6.0, "RPBE": 6.0}}, "run_times": ["r²SCAN+rVV10 relaxation of a bulk metal in the DFT code (1 atoms): 9 s on 8 vCPUs (AMD EPYC).", "r²SCAN+rVV10 relaxation of a clean slab (64 atoms): 350 s on 16 vCPUs (AMD EPYC).", "search for sites and paths on the learned potential PET-MAD-S v1.6.0 (65 atoms): 180 s on 8 vCPUs (AMD EPYC).", "r²SCAN+rVV10 single points that steer the search in the DFT code, 2 runs (65 atoms): 193 s each on 16 vCPUs (AMD EPYC).", "search for sites and paths on the learned potential PET-OMat-S v1.0.0, corrected to the DFT points so far, 2 runs (65 atoms): 95 to 229 s each on 8 vCPUs (AMD EPYC, Intel Xeon).", "r²SCAN+rVV10 points that settle a minimum, and its search for lower states, in the DFT code (65 atoms): 510 s on 16 vCPUs (AMD EPYC).", "r²SCAN+rVV10 points that settle a saddle, and its search for lower states, in the DFT code (65 atoms): 445 s on 16 vCPUs (AMD EPYC).", "r²SCAN+rVV10 single point of a clean slab, with the search for lower states, in the DFT code (64 atoms): 348 s on 16 vCPUs (AMD EPYC).", "r²SCAN+rVV10 states of a free atom in the DFT code (1 atoms): 25 s on 8 vCPUs (AMD EPYC).", "r²SCAN+rVV10 single points for the adatom's vibrations in the DFT code, 2 runs (65 atoms): 209 to 239 s each on 16 vCPUs (AMD EPYC).", "PBEsol relaxation of a bulk metal in the DFT code (1 atoms): 7 s on 8 vCPUs (AMD EPYC).", "PBEsol relaxation of a clean slab, 2 runs (64 atoms): 42 to 291 s each on 16 vCPUs (AMD EPYC, Intel Xeon).", "PBEsol single point of a clean slab, with the search for lower states, in the DFT code (64 atoms): 286 s on 16 vCPUs (AMD EPYC).", "PBEsol states of a free atom in the DFT code (1 atoms): 10 s on 8 vCPUs (AMD EPYC).", "PBEsol points that settle a minimum, and its search for lower states, in the DFT code (65 atoms): 271 s on 16 vCPUs (AMD EPYC).", "PBEsol points that settle a saddle, and its search for lower states, in the DFT code (65 atoms): 296 s on 16 vCPUs (AMD EPYC).", "RPBE relaxation of a bulk metal in the DFT code (1 atoms): 7 s on 8 vCPUs (AMD EPYC).", "RPBE relaxation of a clean slab, 2 runs (64 atoms): 47 to 300 s each on 16 vCPUs (AMD EPYC, Intel Xeon).", "RPBE single point of a clean slab, with the search for lower states, in the DFT code (64 atoms): 349 s on 16 vCPUs (AMD EPYC).", "RPBE states of a free atom in the DFT code (1 atoms): 9 s on 8 vCPUs (AMD EPYC).", "RPBE points that settle a minimum, and its search for lower states, in the DFT code (65 atoms): 346 s on 16 vCPUs (AMD EPYC).", "RPBE points that settle a saddle, and its search for lower states, in the DFT code (65 atoms): 328 s on 16 vCPUs (AMD EPYC)."]}